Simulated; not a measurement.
{"formula": "LaRhIrGa2", "space_group": "I-4m2", "property": "plasma frequency and Fermi velocity", "method": {"name": "r²SCAN", "program": "The DFT code and BoltzTraP2 26.3.1", "known_error": "In our tests on 28 metals, its plasma frequencies missed the measured ones by 13% in the median and were mostly too high, most of all in the magnets Fe and FeSn, at 1.7 and 2.6 times the measured."}, "notes": ["BoltzTraP2 interpolated the bands from 180 irreducible k-points. The sums over the Fermi surface are at 300 K, without spin–orbit coupling. The plasma frequency is Drude's, unscreened. All electrons are taken to have one mean free path λ, which isn't calculated. Correlations that make electrons heavier are left out."], "values": {"plasma_frequency_eV": 4.39, "rms_fermi_velocity_1e5_m_per_s": 5.69, "resistivity_times_mean_free_path_1e-16_ohm_m2": 15.7, "lowest_plasma_frequency_eV": 3.43, "highest_plasma_frequency_eV": 5.85, "resistivity_times_mean_free_path_along_best_axis_1e-16_ohm_m2": 9.38, "resistivity_times_mean_free_path_along_worst_axis_1e-16_ohm_m2": 23.7}, "structure": {"cell": {"a": 4.311, "c": 10.13}, "sites": [["La", "2a", 0, 0, 0], ["Rh", "2c", 0, 0.5, 0.25], ["Ir", "2d", 0, 0.5, 0.75], ["Ga", "4e", 0, 0, 0.3689]], "relaxed_in": "r²SCAN", "starting_structure": "a calculated one from the Alexandria database"}, "ground_state": {"method": "r²SCAN", "program": "dft", "energy_above_hull_meV_per_atom": 0, "magnetic_order": "none"}, "notes_on_the_results": {"notes": ["The plasma frequency is 3.43 eV in the ab plane and 5.85 along c, with a root mean square of 4.39. On their own k-mesh, these sums have 0.43 states per eV and atom at the Fermi level.", "The resistivity times λ is 23.7 × 10⁻¹⁶ Ω m² in the ab plane and 9.38 along c, with a harmonic mean of 15.7."]}, "run_times": {"this_property": ["r²SCAN single point with band energies, 3 runs (5 atoms, 512 k-points): from 16 s (bands at 89 k-points) to 28 s (bands at 320 k-points) on 4 vCPUs (AMD EPYC), summing to 62 s.", "BoltzTraP2, band interpolation and Boltzmann transport, 2 runs (5 atoms, 5 bands): 9 s (89 irreducible k-points) and 9 s (180 irreducible k-points) on 4 vCPUs (AMD EPYC).", "Together these used 5.3 vCPU-minutes."]}}